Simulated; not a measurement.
{"formula": "Eu3Ga4Ge6", "space_group": "C2/m", "property": "Mössbauer parameters", "of": {"nucleus": "151Eu"}, "method": {"name": "r²SCAN", "program": "dft", "known_error": "In our tests its isomer shifts missed 26 measured ones by 1.3 mm/s on average, of a range of 14."}, "notes": ["The parameters are for atoms at rest. Velocities are for the γ ray of 21.54 keV. The coupling is eQVzz, for the ground level's tabulated quadrupole moment Q of +903 mb (Stone, IAEA, INDC(NDS)-0833, 2021). A site's number counts its element's sites in the structure's order.", "The isomer shift is against EuF₃, from the density at the nucleus by a straight line that is fitted to the measured shifts of 26 sites. It spreads the shifts of Eu(II) about half as widely again as they are measured. For Eu(III) it has held only in oxides and a fluoride. Beside Cl and Br, r²SCAN left that ion partly divalent, and its shift 4 mm/s too low. We haven't compared this nucleus's calculated couplings with measured ones.", "Spin–orbit coupling is left out, which can move the gradients at and beside Eu. In our tests it moved some heavy elements' by next to nothing, and Bi's in Bi₂Se₃ by over half.", "The gradients are those of the magnetic state, whose order, uneven filling of the orbitals or slight distortion can give a site a gradient or an asymmetry that the structure's symmetry forbids.", "In a metal, Eu that is really trivalent or of intermediate valence can come out too nearly divalent, with a shift that is several mm/s too low.", "The remaining notes are on the crystal's structure and ground state.", "r²SCAN puts Eu's filled 4f levels too high, which narrows the gap of a compound of divalent Eu or closes it, and its volume can be 5% too small.", "r²SCAN can choose the wrong magnetic order in a metal."], "caution": "The crystal's structure or ground state is in some doubt; see the notes after the results.", "structure": {"cell": {"a": 24.106, "b": 4.314, "c": 10.915, "beta": 91.51}, "sites": [["Eu", "4i", 0.0228, 0, 0.3343], ["Eu", "4i", 0.144, 0, 0.6014], ["Eu", "4i", 0.3258, 0, 0.9554], ["Ga", "4i", 0.0767, 0, 0.0845], ["Ga", "4i", 0.2586, 0, 0.2429], ["Ga", "4i", 0.3616, 0, 0.6201], ["Ga", "4i", 0.4341, 0, 0.2256], ["Ge", "4i", 0.1055, 0, 0.8651], ["Ge", "4i", 0.1521, 0, 0.2615], ["Ge", "4i", 0.2093, 0, 0.8552], ["Ge", "4i", 0.2734, 0, 0.4734], ["Ge", "4i", 0.4471, 0, 0.4645], ["Ge", "4i", 0.4765, 0, 0.8971]], "relaxed_in": "r²SCAN", "starting_structure": "a measured one from the Crystallography Open Database"}, "values": {"sites": {"Eu1": {"isomer_shift_mm_per_s": -9.8, "quadrupole_coupling_mm_per_s": -6.78, "Vzz_1e21_V_per_m2": -5.4, "asymmetry": 0.37, "Vzz_axis": "towards a neighbouring Ga"}, "Eu2": {"isomer_shift_mm_per_s": -9.6, "quadrupole_coupling_mm_per_s": -6.93, "Vzz_1e21_V_per_m2": -5.52, "asymmetry": 0.2, "Vzz_axis": "at 77° to its shortest bond (to Ge)"}, "Eu3": {"isomer_shift_mm_per_s": -10.9, "quadrupole_coupling_mm_per_s": 6.52, "Vzz_1e21_V_per_m2": 5.18, "asymmetry": 0.33, "Vzz_axis": "at 54° to its shortest bond (to Ge)"}}, "mean_isomer_shift_mm_per_s": -10.1}, "ground_state": {"method": "r²SCAN", "program": "dft", "energy_above_hull_meV_per_atom": 0, "magnetic_order": "ferromagnetic", "kind_of_order_is_decided_in_this_method": false}, "notes_on_the_results": {"notes": ["No hyperfine field is given, since in our tests at Eu and Gd its contact part was 3 to 8 times the whole measured field.", "The remaining notes are on the crystal's structure and ground state.", "The magnetic order is undecided, since the lowest states are too close to rank with confidence."]}, "run_times": {"this_property": ["r²SCAN single point with electric field gradients, 2 runs (26 atoms, spin-polarised): 2.7 min (120 k-points) and 3.6 min (192 k-points) on 16 vCPUs (AMD EPYC)."]}}